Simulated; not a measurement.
{"material": "amorphous SiO₂/largely crystalline HfO₂ with an oxide layer of 50% Ba and 50% Sr", "family": "dipole layers between amorphous silica and largely crystalline hafnia", "design": {"dopant": "Ba", "codopant": "Sr", "share": 50}, "added_cations_1e14_per_cm2": {"Ba": 3.63, "Sr": 3.63}, "method": "Learned potentials made this structure. NEP89 quenched the two films, and PET-MAD relaxed them, and then, with every mass set to 25 u, melted the middle of the stack at 5000 K, held it at 3200 K for 4.5 ps, cooled it to 1400 K in 9 ps and then to 100 K, and relaxed it. r²SCAN at 500 eV (PAW, Γ point, dipole correction) then relaxed it for up to 12 steps, towards 0.12 eV/Å. Atoms tagged 0 stayed where the potentials put them, and those tagged 2 moved as one body. The undoped stacks' and crystalline oxides' values were calculated beforehand in the DFT code, with the same PAW files. A threshold shift is the vacuum step of a blank, which is the same stack with a layer of HfO₂, less this stack's.", "check_against_measurements": "This method missed its check: for six elements, differences between mean shifts were 0.32 V off, where 0.25 was allowed and predicting no change gives 0.44. That supports a large change's direction, and not its size. The other quantities are unchecked. No measured shift was compared for Ba. Measured with Sr alone, in other stacks: the most negative of five caps of unknown dose (Kirsch et al., Applied Physics Letters, 2008), whose shifts were 0.25 to 0.6 V in size (Sivasubramani et al., VLSI Symposium 2007).", "limits": "There is no silicon channel, gate metal or fixed charge, and the layer was put at the interface by hand. The potentials have no explicit long-range electrostatics. PET-MAD's energies favour large dipoles more than r²SCAN's do, so it probably exaggerates differences between layers. The slab's free faces can set its gap. The melt's height is fixed by an assumed volume for each oxide, which the added thickness mostly repeats.", "note": "This is one small glass. Its step scatters from glass to glass by 0.6 to 1.2 V, depending on the layer, so only the mean of many is a prediction. A state's shares are as the DFT code divides it among the atoms, and another division would give other shares.", "zero_of_the_shifts": "The blank only adds HfO₂ to HfO₂, which should shift nothing, yet its vacuum step lies 0.26 ± 0.05 V from that of the stack with no layer, for an unknown cause. So the zero of these shifts is unsure by about that much, and those from the blank were mostly more negative than the measured ones.", "threshold_shift_of_all_cells_V": {"mean": -1.174, "standard_error": 0.09, "cells": 127, "mean_from_the_stack_with_no_layer": -0.912}, "r2SCAN": {"vacuum_step_hafnia_less_silica_eV": -0.719, "slab_gap_eV": 3.586, "highest_filled_state_shares": {"Si": 0.05, "O": 0.94, "Hf": 0.0, "Sr": 0.0, "Ba": 0.0}, "lowest_empty_state_shares": {"Si": 0.0, "O": 0.49, "Hf": 0.47, "Sr": 0.01, "Ba": 0.02}, "threshold_shift_V": -0.674, "largest_force_left_eV_per_angstrom": 0.741, "dopants": {"Ba": {"effective_coordination_number": 5.52, "oxygen_bond_angstrom": 2.724, "share_of_its_oxygens_on_Si": 0.54, "share_of_its_oxygens_on_Hf": 0.5}, "Sr": {"effective_coordination_number": 5.5, "oxygen_bond_angstrom": 2.55, "share_of_its_oxygens_on_Si": 0.52, "share_of_its_oxygens_on_Hf": 0.57}}, "Si_O_Si_bridges": 43, "oxygens_on_one_Si": 10, "O_O_bonds": 0}, "structure_from_the_learned_potentials": {"cell_angstrom": [10.5, 10.5, 29.0], "elements": "Si O O O O O O O O O Si Si O Si O O O O O Si O O Si Si Si O O Si O O O O O Si Si Si Si O O O Si O Si O O Si O Si O O O O O O O Si Si O O Si O Si Si O O Si O O O O O Si Hf Hf O Hf Hf O O O Hf O Hf O O O O O O O O O O O Hf Hf O O O O O O O O O O O Hf O O O Hf O Hf Hf O Hf O O Hf O Hf Hf O O Hf O O Hf O O Hf Hf O Hf O O O Hf O Hf O O Hf O O O Sr O O Ba O Ba O Sr O Sr Ba Sr Ba", "tags": "0100100000001111101000011001101000111101010101101010101100100110000111101112121222122222222111221122211212211212121112121222111221112121111212211111111111111111", "positions_angstrom": [[1.001, 0.464, 6.091], [0.302, 9.131, 10.088], [0.733, 9.462, 5.465], [10.414, 1.648, 5.75], [3.294, 9.033, 13.421], [9.079, 9.995, 8.429], [3.467, 5.588, 7.304], [7.79, 6.24, 5.103], [2.524, 7.428, 5.478], [0.857, 7.606, 7.416], [3.625, 1.691, 6.555], [9.263, 5.832, 5.686], [9.959, 3.655, 11.107], [3.771, 10.498, 13.842], [6.14, 2.55, 12.627], [5.927, 4.995, 14.108], [6.535, 7.64, 12.209], [1.061, 4.887, 7.653], [10.238, 5.509, 13.715], [0.24, 6.236, 8.046], [2.949, 3.075, 7.042], [9.174, 3.035, 7.783], [0.988, 7.881, 5.814], [8.387, 3.952, 10.971], [2.485, 3.803, 11.098], [4.939, 6.402, 5.155], [7.831, 2.153, 5.725], [0.05, 2.134, 11.185], [0.333, 6.464, 9.621], [4.55, 7.909, 7.236], [4.991, 1.654, 10.177], [6.599, 3.22, 7.783], [0.977, 0.293, 7.697], [2.572, 4.368, 7.916], [6.798, 3.767, 13.528], [0.029, 10.4, 8.976], [1.069, 6.017, 12.993], [7.469, 9.263, 10.348], [10.41, 6.859, 5.094], [4.93, 10.444, 15.016], [3.802, 6.824, 6.27], [7.813, 2.567, 10.21], [9.294, 2.764, 6.159], [8.098, 4.81, 9.591], [5.089, 1.95, 5.887], [7.175, 7.705, 10.767], [2.764, 4.157, 9.52], [7.906, 3.385, 8.76], [1.648, 2.434, 11.333], [3.947, 0.714, 7.789], [4.427, 0.748, 12.531], [9.305, 6.053, 7.31], [10.498, 1.254, 9.818], [6.349, 5.993, 7.265], [1.824, 5.088, 11.812], [4.829, 2.09, 11.719], [7.565, 9.588, 8.759], [6.233, 4.165, 5.329], [8.769, 7.243, 10.876], [6.339, 5.727, 5.659], [6.504, 0.295, 8.533], [4.915, 0.351, 9.101], [10.343, 7.614, 10.631], [2.498, 0.951, 5.644], [7.126, 8.416, 7.74], [6.422, 2.822, 6.196], [9.533, 4.225, 5.434], [7.761, 3.096, 14.664], [6.097, 7.101, 9.632], [3.912, 3.433, 11.793], [4.436, 9.538, 9.85], [5.906, 7.376, 7.971], [2.332, 4.719, 18.54], [8.983, 3.299, 19.711], [7.979, 0.708, 16.538], [8.833, 7.037, 23.478], [7.645, 0.211, 18.683], [1.829, 8.291, 21.893], [5.808, 9.598, 17.941], [1.832, 0.317, 22.088], [3.582, 9.704, 22.377], [5.332, 8.292, 21.895], [7.126, 2.545, 16.609], [0.085, 5.887, 23.901], [3.582, 3.08, 23.848], [8.832, 5.565, 22.092], [0.082, 8.327, 23.85], [5.33, 3.041, 21.892], [7.078, 3.079, 23.847], [7.081, 8.33, 23.853], [3.583, 0.64, 23.902], [1.389, 6.608, 18.593], [6.406, 1.91, 18.52], [9.707, 9.539, 14.074], [3.582, 4.452, 22.377], [0.082, 9.702, 22.38], [8.58, 9.058, 18.012], [7.728, 4.492, 12.332], [0.083, 3.079, 23.846], [7.081, 0.64, 23.906], [1.832, 3.042, 21.892], [3.859, 7.486, 18.878], [3.601, 4.581, 20.231], [3.583, 5.89, 23.904], [3.488, 2.615, 18.642], [8.831, 8.292, 21.895], [5.334, 0.316, 22.088], [9.39, 9.426, 15.973], [6.588, 7.134, 19.523], [5.331, 5.566, 22.088], [0.161, 4.077, 20.225], [7.082, 9.702, 22.382], [1.05, 3.594, 17.606], [1.834, 7.037, 23.475], [5.104, 3.303, 19.548], [5.508, 4.644, 18.139], [5.197, 5.289, 16.098], [8.831, 0.315, 22.092], [9.219, 6.087, 18.638], [5.333, 1.787, 23.475], [2.468, 0.811, 14.287], [8.832, 1.788, 23.477], [5.332, 7.037, 23.478], [7.08, 5.891, 23.902], [3.227, 5.135, 16.799], [5.78, 8.976, 16.065], [0.583, 9.024, 19.725], [0.083, 0.64, 23.902], [1.833, 1.789, 23.475], [8.355, 3.686, 17.718], [4.762, 7.336, 15.832], [2.252, 7.964, 19.925], [7.081, 4.453, 22.377], [0.626, 9.471, 16.975], [0.083, 4.453, 22.376], [6.906, 9.876, 20.297], [7.17, 4.238, 20.163], [5.365, 3.188, 15.962], [10.122, 7.821, 18.287], [1.835, 5.567, 22.085], [7.284, 5.678, 18.524], [3.578, 8.331, 23.847], [8.831, 3.041, 21.893], [5.339, 8.59, 19.682], [7.083, 5.912, 16.512], [9.913, 7.394, 16.258], [7.465, 8.745, 15.192], [1.033, 10.015, 12.771], [9.187, 1.369, 19.357], [9.9, 1.272, 12.336], [7.665, 0.191, 12.968], [3.478, 9.59, 20.275], [1.431, 1.252, 19.519], [0.671, 7.419, 12.017], [2.31, 7.608, 15.961], [2.233, 6.448, 13.965], [8.06, 6.721, 13.947], [3.933, 7.585, 11.509], [9.93, 4.927, 16.265], [2.942, 2.418, 16.088]]}, "structure_after_r2SCAN": {"cell_angstrom": [10.5, 10.5, 29.0], "elements": "Si O O O O O O O O O Si Si O Si O O O O O Si O O Si Si Si O O Si O O O O O Si Si Si Si O O O Si O Si O O Si O Si O O O O O O O Si Si O O Si O Si Si O O Si O O O O O Si Hf Hf O Hf Hf O O O Hf O Hf O O O O O O O O O O O Hf Hf O O O O O O O O O O O Hf O O O Hf O Hf Hf O Hf O O Hf O Hf Hf O O Hf O O Hf O O Hf Hf O Hf O O O Hf O Hf O O Hf O O O Sr O O Ba O Ba O Sr O Sr Ba Sr Ba", "tags": "0100100000001111101000011001101000111101010101101010101100100110000111101112121222122222222111221122211212211212121112121222111221112121111212211111111111111111", "positions_angstrom": [[1.001, 0.464, 6.091], [0.305, 9.109, 10.053], [0.733, 9.462, 5.465], [10.414, 1.648, 5.75], [3.255, 9.07, 13.234], [9.079, 9.995, 8.429], [3.467, 5.588, 7.304], [7.79, 6.24, 5.103], [2.524, 7.428, 5.478], [0.857, 7.606, 7.416], [3.625, 1.691, 6.555], [9.263, 5.832, 5.686], [9.984, 3.65, 11.102], [3.779, 10.527, 13.626], [6.242, 2.63, 12.506], [5.814, 5.068, 13.853], [6.536, 7.688, 12.198], [1.061, 4.887, 7.653], [10.231, 5.506, 13.539], [0.24, 6.236, 8.046], [2.949, 3.075, 7.042], [9.174, 3.035, 7.783], [0.988, 7.881, 5.814], [8.432, 4.006, 10.923], [2.523, 3.752, 11.061], [4.939, 6.402, 5.155], [7.831, 2.153, 5.725], [0.055, 2.124, 11.21], [0.295, 6.429, 9.617], [4.55, 7.909, 7.236], [4.986, 1.685, 10.102], [6.599, 3.22, 7.783], [0.977, 0.293, 7.697], [2.572, 4.368, 7.916], [6.815, 3.898, 13.388], [0.028, 10.393, 8.973], [1.093, 6.003, 12.888], [7.484, 9.263, 10.342], [10.41, 6.859, 5.094], [4.718, 10.424, 14.982], [3.802, 6.824, 6.27], [7.826, 2.603, 10.213], [9.294, 2.764, 6.159], [8.152, 4.828, 9.526], [5.089, 1.95, 5.887], [7.181, 7.711, 10.76], [2.821, 4.147, 9.501], [7.906, 3.385, 8.76], [1.662, 2.406, 11.263], [3.947, 0.714, 7.789], [4.74, 0.683, 12.457], [9.305, 6.053, 7.31], [10.462, 1.213, 9.862], [6.349, 5.993, 7.265], [1.869, 5.04, 11.765], [4.927, 2.091, 11.655], [7.565, 9.588, 8.759], [6.233, 4.165, 5.329], [8.783, 7.264, 10.91], [6.339, 5.727, 5.659], [6.504, 0.295, 8.533], [4.918, 0.336, 9.09], [10.353, 7.607, 10.609], [2.498, 0.951, 5.644], [7.126, 8.416, 7.74], [6.422, 2.822, 6.196], [9.533, 4.225, 5.434], [7.859, 3.387, 14.535], [6.122, 7.081, 9.629], [3.927, 3.371, 11.794], [4.492, 9.517, 9.836], [5.906, 7.376, 7.971], [2.255, 4.502, 18.416], [9.201, 3.516, 19.342], [8.183, 0.868, 16.266], [9.046, 7.158, 23.115], [7.848, 0.333, 18.366], [2.042, 8.413, 21.531], [6.094, 9.748, 17.626], [2.045, 0.438, 21.725], [3.794, 9.825, 22.014], [5.544, 8.413, 21.533], [7.124, 2.63, 16.372], [0.298, 6.009, 23.538], [3.794, 3.202, 23.486], [9.045, 5.686, 21.729], [0.295, 8.448, 23.487], [5.543, 3.162, 21.529], [7.291, 3.201, 23.485], [7.294, 8.451, 23.49], [3.796, 0.762, 23.539], [1.486, 6.518, 18.41], [6.482, 1.922, 18.266], [9.568, 9.193, 13.838], [3.795, 4.573, 22.014], [0.295, 9.823, 22.017], [8.895, 9.177, 17.827], [7.732, 4.652, 12.208], [0.295, 3.2, 23.484], [7.294, 0.761, 23.544], [2.045, 3.163, 21.529], [3.83, 8.074, 18.095], [3.807, 4.73, 19.86], [3.795, 6.011, 23.542], [3.488, 2.639, 18.458], [9.044, 8.413, 21.533], [5.547, 0.437, 21.725], [9.505, 9.556, 15.789], [6.301, 7.109, 19.023], [5.544, 5.687, 21.726], [0.464, 4.234, 19.824], [7.294, 9.824, 22.019], [1.011, 3.428, 17.293], [2.046, 7.158, 23.113], [5.188, 3.278, 19.284], [5.665, 4.462, 17.746], [5.132, 5.281, 15.829], [9.044, 0.437, 21.73], [9.181, 5.999, 18.631], [5.545, 1.908, 23.113], [2.522, 1.0, 13.817], [9.044, 1.909, 23.114], [5.544, 7.158, 23.115], [7.293, 6.012, 23.539], [3.243, 5.051, 16.673], [5.623, 8.905, 15.89], [0.849, 8.974, 19.22], [0.295, 0.761, 23.54], [2.046, 1.91, 23.112], [8.414, 3.795, 17.403], [4.71, 7.232, 15.413], [2.469, 7.942, 19.521], [7.293, 4.574, 22.014], [0.765, 10.081, 16.292], [0.296, 4.574, 22.014], [7.128, 9.907, 19.945], [7.291, 4.281, 19.838], [5.39, 3.136, 15.567], [10.134, 7.617, 18.173], [2.047, 5.688, 21.723], [7.25, 5.675, 18.183], [3.791, 8.452, 23.484], [9.044, 3.162, 21.531], [5.476, 8.827, 19.318], [7.041, 6.028, 16.228], [10.13, 7.444, 16.218], [7.347, 8.903, 15.107], [0.979, 9.96, 12.728], [9.329, 1.568, 19.025], [9.92, 1.307, 12.402], [7.606, 0.155, 12.866], [3.683, 9.628, 19.974], [1.409, 0.983, 18.702], [0.751, 7.399, 11.942], [2.34, 7.639, 15.878], [2.234, 6.399, 13.904], [8.13, 6.915, 13.878], [3.99, 7.356, 11.664], [10.037, 4.741, 15.831], [2.962, 2.391, 15.774]]}, "run_times": ["melt and quench of 2 cells with the learned potential PET-MAD, 64 runs (160 atoms): 2,020 to 5,320 s each on 4 vCPUs (AMD EPYC, Intel Xeon).", "r²SCAN relaxation, 127 runs (160 atoms): 115 to 1,219 s each on 16 vCPUs (AMD EPYC, Intel Xeon).", "HSE06 single point, 4 runs (160 atoms): 393 to 486 s each on 16 vCPUs (AMD EPYC)."]}